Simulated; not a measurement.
{"formula": "C15H14N2OS", "space_group": "P-1", "property": "electric field gradients and quadrupole couplings", "method": {"name": "r²SCAN+rVV10", "program": "dft", "known_error": "In our tests on 74 crystals, 83 quadrupole couplings of various elements lay typically 10% from the measured ones, and within 25% four times in five, though small ones can be far off."}, "notes": ["The gradients are for atoms at rest. Vzz is the tensor's principal value of largest size. A coupling is the size of eQVzz/h, for the isotope's tabulated quadrupole moment Q (Stone, IAEA, INDC(NDS)-0833, 2021). A site's number counts its element's sites in the structure's order.", "Our tests had no ²H, and no ¹⁴N in a molecule. Where water or a CH₃, NH₃ or NH₄ group turns, a measured coupling is an average, and can be far smaller.", "The remaining notes are on the crystal's structure and ground state.", "In a crystal of molecules, the gap in r²SCAN+rVV10 was typically 35 to 45% narrower than by G₀W₀ in our tests."], "caution": "Some of these results are doubtful; see the notes after them.", "values": {"sites": {"C1": {"Vzz_1e21_V_per_m2": 3.46, "asymmetry": 0.07}, "C2": {"Vzz_1e21_V_per_m2": 3.42, "asymmetry": 0.13}, "C3": {"Vzz_1e21_V_per_m2": 3.07, "asymmetry": 0.04}, "C4": {"Vzz_1e21_V_per_m2": 2.83, "asymmetry": 0.18}, "C5": {"Vzz_1e21_V_per_m2": 3.74, "asymmetry": 0.14}, "C6": {"Vzz_1e21_V_per_m2": 2.92, "asymmetry": 0.15}, "C7": {"Vzz_1e21_V_per_m2": 2.09, "asymmetry": 0.68}, "C8": {"Vzz_1e21_V_per_m2": 2.45, "asymmetry": 0.3}, "C9": {"Vzz_1e21_V_per_m2": 3.1, "asymmetry": 0.01}, "C10": {"Vzz_1e21_V_per_m2": 3.06, "asymmetry": 0.16}, "C11": {"Vzz_1e21_V_per_m2": -2.99, "asymmetry": 0.44}, "C12": {"Vzz_1e21_V_per_m2": 3.0, "asymmetry": 0.11}, "C13": {"Vzz_1e21_V_per_m2": 2.74, "asymmetry": 0.22}, "C14": {"Vzz_1e21_V_per_m2": 3.29, "asymmetry": 0.83}, "C15": {"Vzz_1e21_V_per_m2": 1.89, "asymmetry": 0.97}, "H1": {"Vzz_1e21_V_per_m2": 2.84, "asymmetry": 0.04, "isotope": "2H", "quadrupole_coupling_size_MHz": 0.196, "highest_NQR_line_MHz": 0.149}, "H2": {"Vzz_1e21_V_per_m2": 2.87, "asymmetry": 0.05, "isotope": "2H", "quadrupole_coupling_size_MHz": 0.199, "highest_NQR_line_MHz": 0.151}, "H3": {"Vzz_1e21_V_per_m2": 2.74, "asymmetry": 0.09, "isotope": "2H", "quadrupole_coupling_size_MHz": 0.189, "highest_NQR_line_MHz": 0.146}, "H4": {"Vzz_1e21_V_per_m2": 2.8, "asymmetry": 0.1, "isotope": "2H", "quadrupole_coupling_size_MHz": 0.194, "highest_NQR_line_MHz": 0.15}, "H5": {"Vzz_1e21_V_per_m2": 2.84, "asymmetry": 0.04, "isotope": "2H", "quadrupole_coupling_size_MHz": 0.196, "highest_NQR_line_MHz": 0.149}, "H6": {"Vzz_1e21_V_per_m2": 2.87, "asymmetry": 0.07, "isotope": "2H", "quadrupole_coupling_size_MHz": 0.198, "highest_NQR_line_MHz": 0.152}, "H7": {"Vzz_1e21_V_per_m2": 2.93, "asymmetry": 0.08, "isotope": "2H", "quadrupole_coupling_size_MHz": 0.202, "highest_NQR_line_MHz": 0.156}, "H8": {"Vzz_1e21_V_per_m2": 2.93, "asymmetry": 0.07, "isotope": "2H", "quadrupole_coupling_size_MHz": 0.203, "highest_NQR_line_MHz": 0.156}, "H9": {"Vzz_1e21_V_per_m2": 2.78, "asymmetry": 0.07, "isotope": "2H", "quadrupole_coupling_size_MHz": 0.192, "highest_NQR_line_MHz": 0.147}, "H10": {"Vzz_1e21_V_per_m2": 2.74, "asymmetry": 0.1, "isotope": "2H", "quadrupole_coupling_size_MHz": 0.189, "highest_NQR_line_MHz": 0.146}, "H11": {"Vzz_1e21_V_per_m2": 2.85, "asymmetry": 0.06, "isotope": "2H", "quadrupole_coupling_size_MHz": 0.197, "highest_NQR_line_MHz": 0.151}, "H12": {"Vzz_1e21_V_per_m2": 2.77, "asymmetry": 0.07, "isotope": "2H", "quadrupole_coupling_size_MHz": 0.191, "highest_NQR_line_MHz": 0.147}, "H13": {"Vzz_1e21_V_per_m2": 2.88, "asymmetry": 0.06, "isotope": "2H", "quadrupole_coupling_size_MHz": 0.199, "highest_NQR_line_MHz": 0.152}, "H14": {"Vzz_1e21_V_per_m2": 3.1, "asymmetry": 0.2, "isotope": "2H", "quadrupole_coupling_size_MHz": 0.214, "highest_NQR_line_MHz": 0.172}, "O": {"Vzz_1e21_V_per_m2": -15.3, "asymmetry": 0.1, "isotope": "17O", "quadrupole_coupling_size_MHz": 9.46, "highest_NQR_line_MHz": 2.83}, "N1": {"Vzz_1e21_V_per_m2": -7.46, "asymmetry": 0.09, "Vzz_axis": "at 85° to its shortest bond (to C)", "isotope": "14N", "quadrupole_coupling_size_MHz": 3.69, "highest_NQR_line_MHz": 2.85}, "N2": {"Vzz_1e21_V_per_m2": -8.04, "asymmetry": 0.37, "Vzz_axis": "at 81° to the line to its nearest atom, an H", "isotope": "14N", "quadrupole_coupling_size_MHz": 3.97, "highest_NQR_line_MHz": 3.35}, "S": {"Vzz_1e21_V_per_m2": -19.2, "asymmetry": 0.99, "isotope": "33S", "quadrupole_coupling_size_MHz": 32.2, "highest_NQR_line_MHz": 18.6}}}, "structure": {"cell": {"a": 8.303, "b": 8.613, "c": 10.754, "alpha": 90.95, "beta": 107.68, "gamma": 116.19}, "sites": [["C", "2i", -0.0024, 0.3243, 0.4441], ["C", "2i", 0.0429, 0.1653, 0.6225], ["C", "2i", 0.0696, 0.7756, 0.4651], ["C", "2i", 0.1811, 0.3711, 0.4451], ["C", "2i", 0.206, 0.9734, 0.0556], ["C", "2i", 0.218, 0.4262, 0.0696], ["C", "2i", 0.2251, 0.2076, 0.621], ["C", "2i", 0.233, 0.5793, 0.1276], ["C", "2i", 0.2489, 0.4188, 0.9499], ["C", "2i", 0.2953, 0.3143, 0.5339], ["C", "2i", 0.2859, 0.7275, 0.0683], ["C", "2i", 0.293, 0.5653, 0.8881], ["C", "2i", 0.313, 0.7207, 0.9471], ["C", "2i", 0.3355, 0.1333, 0.7113], ["C", "2i", 0.4158, 0.9568, 0.2604], ["H", "2i", -0.0114, 0.0814, 0.6897], ["H", "2i", 0.0929, 0.6334, 0.6261], ["H", "2i", 0.0954, 0.9622, 0.0952], ["H", "2i", 0.1425, 0.909, 0.9529], ["H", "2i", 0.2121, 0.8097, 0.4654], ["H", "2i", 0.1824, 0.3128, 0.1186], ["H", "2i", 0.2031, 0.5852, 0.2183], ["H", "2i", 0.2355, 0.4511, 0.3763], ["H", "2i", 0.2408, 0.3004, 0.9054], ["H", "2i", 0.3022, 0.1119, 0.0626], ["H", "2i", 0.3178, 0.5605, 0.795], ["H", "2i", 0.3517, 0.8367, 0.901], ["H", "2i", 0.4391, 0.3529, 0.5354], ["H", "2i", 0.4497, 0.1059, 0.5715], ["O", "2i", 0.3069, 0.0857, 0.8123], ["N", "2i", 0.3117, 0.8882, 0.1321], ["N", "2i", 0.472, 0.1174, 0.6709], ["S", "2i", 0.4155, 0.126, 0.3396]], "relaxed_in": "r²SCAN+rVV10", "starting_structure": "a measured one from the Crystallography Open Database"}, "ground_state": {"method": "r²SCAN+rVV10", "program": "dft", "energy_above_hull_meV_per_atom": 190, "magnetic_order": "none"}, "notes_on_the_results": {"notes": ["By Löwdin's projections, N1's p orbital along the axis of Vzz holds 1.51 electrons, and the two across it 1.18 each on average; N2's p orbital along the axis of Vzz holds 1.61 electrons, and the two across it 1.23 each on average. These counts move charge from anions to cations, so they compare only between sites with like neighbours, and to about 0.03 electron. In our tests such counts followed large changes of a gradient, but not always those of about 10%.", "Where the asymmetry is near 1, Vzz's sign and axis say little.", "The remaining notes are on the crystal's structure and ground state.", "Its volume ends 8% smaller than in the measured structure from which it began. The calculation leaves out thermal and zero-point expansion."]}, "run_times": {"this_property": ["r²SCAN+rVV10 single point with electric field gradients (66 atoms, 80 k-points): 21 s on 16 vCPUs (AMD EPYC).", "r²SCAN+rVV10 single point (66 atoms, 80 k-points): 75 s on 16 vCPUs (Intel Xeon).", "Together these used 26 vCPU-minutes."]}}